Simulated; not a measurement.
{"formula": "Ca", "space_group": "Fm-3m", "property": "relaxed structure and ground state", "method": {"name": "BLYP", "program": "dft", "in_general": "The crystal is relaxed with density functional theory in a plane-wave PAW code, using BLYP, a GGA functional, with spin. DFT starts from a learned potential's guess (PET-MAD or PET-OMat) where that lies near the starting structure, and from the starting structure too where the guess goes far. A few collinear magnetic orders are tried wherever a moment survives, and the relaxation keeps the starting symmetry unless such an order lowers it. All this is at 0 K, for perfectly ordered crystals, without zero-point energy, spin–orbit coupling, a Hubbard U or long-range dispersion forces."}, "values": {"volume_Å3_per_atom": 42.48, "density_g_per_cm3": 1.57, "formation_energy_eV_per_atom": 0.0, "band_gap_eV": 0.0, "magnetic_order": "none"}, "structure": {"cell": {"a": 5.539}, "sites": [["Ca", "4a", 0, 0, 0]], "relaxed_in": "BLYP", "starting_structure": "a measured one from the Crystallography Open Database", "before_relaxation": {"space_group": "Fm-3m", "cell": {"a": 5.588}, "sites": [["Ca", "4a", 0, 0, 0]]}}, "measured": ["Measured at 299 K: a = 5.588 Å (Bernstein and Smith, Acta Crystallographica, 1959; COD 9011033). The relaxed volume is 2.6% smaller."], "notes_on_the_results": {"notes": ["Relaxed Ca: space group Fm-3m, 1 atom in the primitive cell, 42.48 Å³ per atom, 1.57 g/cm³", "Neighbours: Ca has 12 Ca at 3.92 Å [cuboctahedron].", "Formation energy: 0.000 eV per atom, from fcc Ca (space group Fm-3m).", "Magnetism: no moments survive from a start with parallel spins.", "Band gap (BLYP): none, so it is a metal. The density of states at the Fermi level, averaged over about 0.1 eV, is 1.56 per eV per atom."]}, "run_times": {"this_calculation": ["BLYP single point (1 atom, 6×6×6 k-mesh, spin-polarised): 1 s on 4 vCPUs (AMD EPYC).", "BLYP relaxation, 2 runs (1 atom): 2 s (13×13×13 k-mesh, 4 steps) and 2 s (17×17×17 k-mesh, 2 steps) on 4 vCPUs (AMD EPYC).", "BLYP single point with band energies (1 atom, 1,024 k-points, bands at 177 k-points): 1 s on 4 vCPUs (AMD EPYC).", "Together these used 24 vCPU-seconds."]}}